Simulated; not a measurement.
{"formula": "Sc2Hf2Zr3", "space_group": "C2/m", "property": "orbital make-up of the electronic states", "method": {"name": "r²SCAN, with Löwdin's projections of the states", "program": "our DFT code", "known_error": "In our tests on 61 crystals, our DFT code and VASP agreed within 0.05 eV on a centre and 1 point on a share nine times in ten, but another choice of orbitals often changes a share by 10 to 60% of itself, and typically moves a centre by 0.1 eV, or by 0.3 for an early metal's d and 0.7 for a metal's p."}, "notes": ["Our DFT code projects the states on free atoms' orbitals, made orthogonal by Löwdin's method, and our own script averages over energy, so counts and shares are approximate.", "A shell's centre is the mean energy of the middle 80% of its filled states, over all its element's atoms, and its marks are the means around their 10% and 90% points. Its count includes its share of the bonds, so a formally empty shell has one too.", "Energies are from the Fermi level, and states are counted down to −17 eV. A shell may have gaps between its marks, so its centre is a mean and needn't be a level. Weight in a distant band can pull a mark far out, and the centre too.", "Densities of states are of both spins, and are converged to about 5%, except beside narrow peaks and in dips. Those at the Fermi level are averaged over about 0.1 eV, so beside a steep edge they take in its tail.", "The rest of the states lies in shells that aren't named, such as most elements' outer s, or in no orbital, as between the atoms. Most metals' empty p shells aren't projected on, so their neighbours' counts and shares take in part of that weight.", "The d shell of Sc is wide enough to take in part of the neighbours' states, so its weight in the filled states and at the Fermi level can be too high.", "These states are calculated without spin–orbit coupling, which would split Hf 5d."], "structure": {"cell": {"a": 14.949, "b": 3.176, "c": 7.804, "beta": 119.14}, "sites": [["Sc", "4i", 0.0719, 0, 0.4312], ["Hf", "4i", 0.3541, 0, 0.1497], ["Zr", "2a", 0, 0, 0], ["Zr", "4i", 0.2942, 0, 0.7188]], "relaxed_in": "r²SCAN", "starting_structure": "a calculated one from the Alexandria database"}, "values": {"filled_shells": {"Sc 3d": {"electrons_per_atom": 1.9, "centre_eV": -1.05, "lower_mark_eV": -2.5, "upper_mark_eV": -0.2}, "Hf 5d": {"electrons_per_atom": 3.0, "centre_eV": -1.3, "lower_mark_eV": -2.7, "upper_mark_eV": -0.3}, "Zr 4d": {"electrons_per_atom": 3.1, "centre_eV": -1.28, "lower_mark_eV": -2.6, "upper_mark_eV": -0.3}}, "states_at_the_fermi_level_per_eV_per_atom": 0.92, "mean_states_per_eV_per_atom_in_ranges_from_the_fermi_level": {"−1.5 to 0 eV": 1.27, "−0.3 to 0 eV": 1.33, "0 to 0.3 eV": 0.94, "0 to 1.5 eV": 1.19}, "shares_at_the_fermi_level_percent": {"Zr 4d": 38, "Hf 5d": 25, "Sc 3d": 22, "the rest": 15}, "states_at_the_fermi_level_per_eV_per_atom_of_its_element": {"Sc 3d": 0.7, "Hf 5d": 0.81, "Zr 4d": 0.82}}, "ground_state": {"method": "r²SCAN", "program": "our DFT code", "energy_above_hull_meV_per_atom": 72, "magnetic_order": "none"}, "notes_on_the_results": {"notes": ["Within 1.5 eV of the Fermi level the density of states, per eV and atom and averaged over about 0.1 eV, is highest (1.79) at the upper end of that range. Within 1.5 eV of the Fermi level it is lowest (0.87) at +0.05 eV."]}, "run_times": {"this_property": ["Our DFT code, r²SCAN single point with density of states (7 atoms, 720 k-points, 4,410-point k-mesh for the density of states): 72 s on 16 vCPUs (AMD EPYC)."]}}